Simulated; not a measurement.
{"step": "SiCl* + H* → HCl* + Si*", "face": "IrSi(011)", "about": "Part of a network of reactions for the thermal atomic layer deposition of IrSi on itself. The slab was cut from the crystal at rev-vdW-DF2's lattice (a = 5.556, b = 3.295, c = 6.265 Å), and is 7.4 Å thick, with its lowest 50% of atoms held and Si outermost. In rev-vdW-DF2 it had the lowest surface energy, by only 1 to 3%, of 38 endings of 9 low-index faces that aren't polar, each in its smallest cell, at chemical potentials midway between those of the film's equilibria with its two neighbouring solids. In rev-vdW-DF2's tests of this slab with Cl, CO and an adatom, a finer k-mesh than the energies' moved an energy of adsorption by up to 0.03 eV (1.6%), and more held layers by 0.07 eV (4.1%), where the percentages are of those energies' mean size.", "method": "Plane-wave PAW DFT in our DFT code. rev-vdW-DF2 made the structures and vibrations, from starts that learned potentials proposed, and r²SCAN+rVV10, optB88-vdW and RPBE are single points on those structures. optB88-vdW is close kin to rev-vdW-DF2, so their agreement shows little, and RPBE has no dispersion, so it binds large fragments too weakly. A star marks what is adsorbed. Each fragment is alone in its cell on a clean face, where a film that grows is crowded and rough. Energies are electronic, with no zero-point energy unless they say so. The slab is Ir48Si48, with its lowest 48 atoms held, in a cell of 1.57 nm² by 25 Å, with a dipole correction. Its k-mesh is 2×2 shifted for structures and 2×2 shifted for energies, which are extrapolated from a Gaussian smearing of 0.2 eV. Each energy had a search for lower electronic states. rev-vdW-DF2's also tested for a magnet, and the other methods have spin only where it found one. Wavenumbers are with the slab held still, so by the reduced mass the stretch of a bond to one of its atoms is too low, by up to about half where that atom is much the lighter. Reactants and products are each at their lowest found, and apart, from runs that aren't among those timed here. Atoms count as bonded within 1.22 times the sum of their covalent radii plus 0.1 Å, and hollows of different stacking aren't told apart.", "search": "The learned potential PET-MAD began 18 scans and 40 guesses with the bonds half made, and refined the lowest, which it also tried at 24 other places. Another learned potential climbed from 32 copies of the lowest tops. DFT tried 2 of the lowest paths, and a lower one may exist. Moves between sites and conformers are taken to be faster than the step. One calculator jumped between all these structures, which is the likely cause of any warning on its trajectory's energy.", "known_errors": ["Against 15 barriers of small molecules on Ru, Rh, Ir and NiAl, derived from measurements (three are those of functionals that match molecular beams, one of them RPBE), the mean absolute error was 0.41 eV (46% of the mean size) in rev-vdW-DF2, 0.50 (55%) in r²SCAN+rVV10, 0.35 (39%) in optB88-vdW and 0.16 (18%) in RPBE. On average rev-vdW-DF2 put the 7 from the gas 0.56 eV (77%) too low, the 5 splittings on the surface 0.29 eV (31%) too low and the 3 recombinations 0.28 eV (22%) too high. In rev-vdW-DF2, 29 differences between them of over 0.2 eV (0.87 on average) were 58% off, and 86% had the right sign. So rev-vdW-DF2 missed our pass mark (0.2 eV and 25%, with differences under 50% off and 85% right in sign). RPBE met it. Trends between faces are barely tested. No measured case had a halogen, a precursor or a large ligand, or was on Mo or a silicide.", "A random 162 steps were searched again on PET-MAD alone, about three times as hard and from another seed. In rev-vdW-DF2 its top was over 0.1 eV lower (about 14% of a typical barrier) in 24, and that much higher in 11. Only 10 of the lower ones were converged saddles that lead to the products, and those were at most 0.5 eV lower.", "As a test of the program alone, VASP made r²SCAN+rVV10 single points on the same structures for 1099 steps of smaller fragments without spin. Its barriers differed from our DFT code's by a mean 0.004 eV (0.6% of their mean size), and by at most 0.03."], "outcome": "The top is a saddle that was converged on DFT's forces, with a negative curvature along its mode. DFT relaxations from its two sides gave the structures before and after it. Those could stop at 0.05 eV/Å, so either may be a shelf and no true minimum.", "top_above_the_reactants_eV": {"rev-vdW-DF2": 1.51, "r²SCAN+rVV10": 1.78, "optB88-vdW": 1.49, "RPBE": 1.53, "range": "0.29 eV, 18% of their mean size (0.29 eV without RPBE)"}, "reaction_energy_eV": {"rev-vdW-DF2": 1.18, "r²SCAN+rVV10": 1.43, "optB88-vdW": 1.13, "RPBE": 1.19, "range": "0.30 eV, 24% of their mean size (0.30 eV without RPBE)", "signs": "agree"}, "rates": {"about": "By transition-state theory, at kT/h over the highest in free energy of the top and the two sides, with no tunnelling, diffusion or count of equivalent paths. Where two fragments meet, a constant is per site, and is to be multiplied by both coverages. The adsorbate's atoms vibrate harmonically on a rigid slab, with imaginary modes and those under 50 cm⁻¹ raised to that, which understates the entropy of what is loosely bound.", "°C": [200, 300, 400], "forward": {"rev-vdW-DF2_zero_point_change_to_the_top_eV": -0.1, "rev-vdW-DF2_prefactor_over_the_top_at_300_°C_per_s": "9.7e+12", "log10_rate_constant_per_s": {"rev-vdW-DF2": [-2.0, 0.7, 2.5], "r²SCAN+rVV10": [-5.0, -1.8, 0.5], "optB88-vdW": [-1.9, 0.8, 2.6], "RPBE": [-2.3, 0.4, 2.4], "range": [3.1, 2.6, 2.1], "range_without_RPBE": [3.1, 2.6, 2.1]}}, "backward": {"rev-vdW-DF2_zero_point_change_to_the_top_eV": -0.07, "rev-vdW-DF2_prefactor_over_the_top_at_300_°C_per_s": "1.1e+12", "log10_rate_constant_per_s": {"rev-vdW-DF2": [9.4, 9.8, 10.2], "r²SCAN+rVV10": [9.0, 9.6, 9.9], "optB88-vdW": [8.9, 9.5, 9.9], "RPBE": [9.2, 9.7, 10.0], "range": [0.5, 0.3, 0.3], "range_without_RPBE": [0.5, 0.3, 0.3]}}}, "in_rev-vdW-DF2": {"apart": {"SiCl*": "Si to 3 Ir and 2 Si", "H*": "H to 1 Ir", "HCl*": "no bond to the slab", "Si*": "Si to 3 Ir and 2 Si"}, "along_the_path": {"before": {"eV_against_the_top_on_the_structures_mesh": -1.16, "parting_Si1–Cl2_Å": 2.08, "forming_Cl2–H3_Å": 3.11, "bonded": "Si to 4 Ir and 2 Si; H to 1 Ir"}, "top": {"eV_against_the_top_on_the_structures_mesh": 0.0, "parting_Si1–Cl2_Å": 2.74, "forming_Cl2–H3_Å": 1.53, "bonded": "Si to 3 Ir and 2 Si; H to 1 Ir"}, "after": {"eV_against_the_top_on_the_structures_mesh": -0.2, "parting_Si1–Cl2_Å": 4.03, "forming_Cl2–H3_Å": 1.31, "bonded": "Si to 3 Ir and 2 Si"}}, "at_the_top": {"bonds_to_the_slab_Å": {"Si1–Si(s)": [2.46, 2.6], "Si1–Ir(s)": [2.53, 2.54, 2.69], "H3–Ir(s)": [1.95]}, "own_bonds_Å": {"Cl2–H3": 1.53}, "bader_charge_e": 0.38, "bader_charges_e": {"Si1": 0.62, "Cl2": -0.45, "H3": 0.21}, "work_function_eV": {"clean": 4.95, "with_it": 5.19}, "d_band_centre_of_the_bonded_atoms_when_clean_eV": -2.12, "largest_move_of_a_slab_atom_Å": 0.34, "wavenumbers_cm-1": "503i 31 82 159 209 264 378 629 836", "structure_Å": "Si1 0.00 0.00 0.93; Cl2 0.01 -1.91 2.89; H3 0.23 -2.28 1.42; Si(s) -0.11 0.17 -1.66; Ir(s) 0.54 -2.03 -0.49; Ir(s) 2.06 0.52 -0.44; Ir(s) -2.01 -0.98 -0.56; Si(s) -1.89 1.35 0.11"}}, "run_times": ["a search for a fragment's poses with the learned potential PET-MAD (98 atoms): 143 s on 16 vCPUs (Intel Xeon).", "a search for a step's saddles with the learned potential PET-MAD (99 atoms): 1,256 s on 16 vCPUs (AMD EPYC).", "rev-vdW-DF2 search for a saddle and its ends in our DFT code, with the learned potential PET-MAD choosing the steps (99 atoms): 3,457 s on 16 vCPUs (Intel Xeon).", "rev-vdW-DF2 relaxation of a slab in our DFT code (96 atoms): 55 s on 16 vCPUs (AMD EPYC).", "rev-vdW-DF2 single point on a slab in our DFT code, with a search for lower electronic states, 3 runs (96 to 99 atoms): 29 to 432 s each on 16 vCPUs (AMD EPYC, Intel Xeon).", "r²SCAN+rVV10 single point on a slab in our DFT code, with a search for lower electronic states, 2 runs (96 to 99 atoms): 116 to 221 s each on 16 vCPUs (AMD EPYC, Intel Xeon).", "optB88-vdW single point on a slab in our DFT code, with a search for lower electronic states, 2 runs (96 to 99 atoms): 31 to 106 s each on 16 vCPUs (AMD EPYC, Intel Xeon).", "RPBE single point on a slab in our DFT code, with a search for lower electronic states, 2 runs (96 to 99 atoms): 21 to 29 s each on 16 vCPUs (AMD EPYC).", "searches for saddles and their ends with a learned potential, and not DFT (99 atoms): 7 s on one shared H100.", "rev-vdW-DF2 force constants of an adsorbate by finite differences in our DFT code (99 atoms): 293 s on 16 vCPUs (AMD EPYC)."]}